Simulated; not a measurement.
{"formula": "NaLiSiF6", "space_group": "P312", "property": "band gap", "method": {"name": "HSE06, without phonons or spin–orbit coupling, but for the values that name the coupling", "program": "dft"}, "values": {"band_gap_eV": 10.29, "gap_type": "indirect", "valence_top_at": "M", "conduction_bottom_at": "Γ", "least_direct_gap_eV": 10.43, "least_direct_gap_at": "Γ", "band_gap_with_spin_orbit_eV": 10.28}, "structure": {"cell": {"a": 4.918, "c": 4.785}, "sites": [["Na", "1a", 0, 0, 0], ["Li", "1d", "1/3", "2/3", 0.5], ["Si", "1f", "2/3", "1/3", 0.5], ["F", "6l", 0.3892, 0.0451, 0.7024]], "relaxed_in": "r²SCAN", "starting_structure": "a calculated one from the Alexandria database"}, "ground_state": {"method": "r²SCAN", "program": "dft", "energy_above_hull_meV_per_atom": 0, "band_gap_eV": 8.88, "magnetic_order": "none"}, "notes_on_the_results": {"notes": ["The gap with spin–orbit coupling is HSE06's, less the 0.01 eV that the coupling takes from the gap in r²SCAN on this structure."], "on_the_method": {"known_error": "In our tests on 19 halides to which it gave over 6 eV, HSE06 was 2 eV narrower than the measured gap on average."}}, "run_times": {"this_property": ["HSE06 single point (9 atoms, 4×4×4 k-mesh): 7 s on 16 vCPUs (Intel Xeon).", "r²SCAN+SOC single point with band energies (9 atoms, 5×5×5 k-mesh, with a search for the band edges over many further k-points): 11 s on 16 vCPUs (Intel Xeon).", "Together these used 4.8 vCPU-minutes.", "Of these, the runs added for a study of the band edges with spin–orbit coupling (methods run: r²SCAN+SOC) used 2.9 vCPU-minutes.", "A calculation may also rest on runs that weren't added for it."]}}